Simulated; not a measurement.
{"material": "A free film of antipolar orthorhombic (Pbca) HfO2 with (010) faces, 5 layers of cations thick, at its crystal's own lattice, bare", "series": ["A free film of HfO2 with faces that come from the fluorite cube's {100}, 5 layers of cations thick, at its crystal's own lattice, bare. What changes is the phase and its face.", "A free film of antipolar orthorhombic (Pbca) HfO2 with (010) faces, at its crystal's own lattice, bare. What changes is the thickness.", "A free film of a compound in the phase antipolar orthorhombic (Pbca) with (010) faces, 5 layers of cations thick, at its crystal's own lattice, bare. What changes is the compound."], "method": "Plane-wave PAW DFT in VASP 6.6.1, with static nuclei and a 600 eV cutoff, on a neutral periodic film of Hf20O40 with 14 Å of vacuum and a dipole correction. It was cut from the crystal's r²SCAN+rVV10 structure (indexed on a cell of 9.976, 5.215 and 5.042 Å at 90.0°, 90.0° and 90.0°), with a face of 5.042 × 9.976 Å at 90.0°. Energies are on a 2×1 k-mesh that is shifted off Γ. Levels are on a 2×2 one with Γ, which can miss a band's edge, and so are HSE06's energies, as differences from r²SCAN+rVV10's. One-shot HSE06 is HSE06's energy and levels on r²SCAN+rVV10's orbitals, without self-consistency. There is no vibrational energy, substrate or electrode. The learned potential PET-MAD, with an electrostatic term of ours, relaxed 1611 arrangements of a face on 5 cuts of the crystal, with the inside held, and then 79 whole films. It also relaxed 15 starts made from the forms that like films take at another thickness or strain, in a smaller cell or in a like compound. With steps from PET-MAD, r²SCAN+rVV10 relaxed 4 structures, and this is the lowest that keeps the phase. The others ended +0.00, +0.07 and -1.18 eV from it. No larger cell was searched, and no other phase unless this film or a like one fell into it. Every atom was free, with no symmetry. The other functionals' values are single points on that structure and on its crystal's. By our own marks, a film keeps its phase if at most a twentieth of its middle layers' bonds break, as few are new, and as vectors they lie within 0.35 Å of the crystal's on average. A bond that moves by over 1.2 Å counts as broken.", "known_errors": ["r²SCAN+rVV10's bare surface energies, as means over Wulff shapes, against 17 measured on oxides, nearly all by calorimetry on powders: 28% off on average (our mark is 25%), and 7 are too large in size; the changes between them are 79% off (mark 50%), and 37 of 49 go the right way. This missed our marks. The measurements disagree too: monoclinic ZrO2 has 3.45 J/m² by its heat of solution (Radha et al., 2009), and 1.93 by that of adsorbing water (Drazin and Castro, 2015).", "r²SCAN+rVV10's shifts of the outer atoms, against 18 from diffraction on TiO2, Al2O3, MgO and ZnO: 64% off on average (our mark is 40%), and 12 are too large in size; 16 of 18 have the right sign. This missed our marks.", "The crystals' ionisation energies in HSE06, one-shot or self-consistent, against 9 from photoemission on oxides and GaN: 7% off on average (our mark is 10%), and 3 are too large in size; the changes between them are 71% off (mark 50%), and 24 of 27 go the right way. This missed our marks.", "A search with twice the effort, from another seed, found a lower form, by over 0.02 J/m², in 0 of 40 bare films that keep their phase. The largest gain was 0.00 J/m², or 0% of their mean surface energy.", "The records give the forms so found, but a film with no such start may have missed as much.", "In PBEsol, Quantum ESPRESSO's energies for each area differ from VASP's by 1.1% on average, in 82 of our bare films.", "On average over the 348 of our bare HfO2 films that had both, one-shot HSE06 differs from self-consistent HSE06 by 0.3% in the energy for each area, +0.05 eV (+0.6%) in the ionisation energy and +0.13 eV (+2.5%) in the gap.", "Another code, our DFT code, with its own PAW files, puts the polar, antipolar and tetragonal crystals' r²SCAN+rVV10 energies over the monoclinic's within 2.1 meV per cation of VASP's, and within 3.5%."], "doubts": ["Some of these results are doubtful; see the notes after them."], "thickness_at_the_crystal's_density_nm": 1.3, "r²SCAN+rVV10_phase": "Of the 56 bonds that its middle has as cut, it has broken 0, and it has made 0 new. As vectors they lie 0.08 Å from the crystal's. The coordination there is 6.9. So it keeps its phase. It is only metastable, as another film that was found lies 1.18 eV a cell (59 meV per cation) lower in r²SCAN+rVV10, at the same lattice. Of the 56 bonds that that one's middle has as cut, it has broken 12, and it has made 4 new. As vectors they lie 0.48 Å from the crystal's. The coordination there is 6.4. So it has left its phase, as it was cut. Of the compound's crystals that we calculated, each turned and strained to fit, the nearest to its middle is polar orthorhombic (Pca2₁), with the atoms a root-mean-square 0.10 Å off, and the next is rhombohedral (R3), at 0.27 Å.", "energies": {"about": "The film's energy over that of its crystal, for the area of its two faces, so it's their mean.", "surface_energy_J_per_m2": {"r²SCAN+rVV10": 2.232, "r²SCAN": 1.956, "PBEsol": 1.816, "LDA": 2.039, "one-shot HSE06": 1.766, "spread_as_percent_of_the_main_value": 21}, "the_compound's_usual_phase": "monoclinic (P2₁/c)", "the_film's_energy_over_that_phase's_crystal_meV_per_cation": {"r²SCAN+rVV10": 724.6, "r²SCAN": 658.2, "PBEsol": 612.4, "LDA": 668.9, "one-shot HSE06": 611.2}, "its_own_crystal's_part_of_that_meV_per_cation": {"r²SCAN+rVV10": 24.0, "r²SCAN": 44.1, "PBEsol": 42.3, "LDA": 28.9, "one-shot HSE06": 56.9}}, "r²SCAN+rVV10_stress": {"about": "The film's stress beyond its crystal's, as the mean of its two faces. It's positive where a face would shrink, and x is along the cell's first axis.", "surface_stress_N_per_m": {"xx": -2.26, "yy": -4.47, "xy": 0.0}}, "levels_eV": {"the_top's_vacuum_over_the_bottom's": {"r²SCAN+rVV10": 0.0, "r²SCAN": 0.0, "PBEsol": 0.0, "LDA": 0.0}, "about_the_edges": "Against the vacuum beside each face. The film's own edges are its last filled and first empty levels, wherever in the film they lie. The crystal's edges are those of the bulk, placed by the mean potential at the middle layers' cations, so they leave out surface states and confinement.", "the_film's_own_edges": {"r²SCAN+rVV10": {"top": {"ionisation_energy": 8.32, "electron_affinity": 4.3}, "bottom": {"ionisation_energy": 8.32, "electron_affinity": 4.3}, "gap": 4.02}, "one-shot HSE06": {"top": {"ionisation_energy": 9.09, "electron_affinity": 3.8}, "bottom": {"ionisation_energy": 9.09, "electron_affinity": 3.8}, "gap": 5.29}}, "the_crystal's_edges": {"r²SCAN+rVV10": {"top": {"ionisation_energy": 9.29, "electron_affinity": 4.37}, "bottom": {"ionisation_energy": 9.29, "electron_affinity": 4.37}, "gap": 4.92}, "one-shot HSE06": {"top": {"ionisation_energy": 10.05, "electron_affinity": 3.87}, "bottom": {"ionisation_energy": 10.05, "electron_affinity": 3.87}, "gap": 6.18}}, "a_triplet's_energy_over_this_state_in_r²SCAN+rVV10": "about 4.5. "}, "r²SCAN+rVV10_structure": {"about": "Coordinations are Hoppe's effective ones, with their weighted bond lengths. An anion's charge is Bader's, with its hydrogens'. A face's anions are those down to 1.2 Å under its outer layer of cations.", "space_group_within_0.05_A": "P2_1/c", "its_cut_leaves_two_like_faces": true, "the_crystal": {"coordination": 6.9, "bond_A": 2.132, "bader_charge_e": 2.66, "anions": ["8 O on 3 cations at 2.10 Å, -1.32 e", "8 O on 4 cations at 2.17 Å, -1.34 e"]}, "layers_of_cations_from_the_top": {"coordination": [5.2, 6.7, 6.9, 6.7, 5.2], "bond_A": [2.046, 2.124, 2.131, 2.124, 2.046], "bader_charge_e": [2.57, 2.65, 2.66, 2.65, 2.57]}, "spacings_between_them_A": [2.499, 2.625, 2.625, 2.499], "their_changes_from_the_crystal's_percent": [-4.2, 0.7, 0.7, -4.2], "each_face's_anions_and_any_foreign_ones_inside": {"top": ["4 O on 2 cations at 1.95 Å, -1.21 e", "2 O on 3 cations at 2.08 Å, -1.32 e", "2 O on 4 cations at 2.25 Å, -1.38 e"], "bottom": ["4 O on 2 cations at 1.95 Å, -1.21 e", "2 O on 3 cations at 2.08 Å, -1.32 e", "2 O on 4 cations at 2.25 Å, -1.38 e"]}, "cell_A": [[5.042, 0.0, 0.0], [0.0, 9.976, 0.0], [0.0, 0.0, 26.5]], "fractional_positions": {"O": "0.9874 0.0122 0.7362; 0.5115 0.5122 0.7362; 0.9781 0.2869 0.7335; 0.5201 0.7870 0.7335; 0.0659 0.7845 0.6694; 0.4326 0.2845 0.6694; 0.4758 0.0200 0.6546; 0.0227 0.5201 0.6545; 0.9729 0.0178 0.6391; 0.5256 0.5178 0.6391; 0.9299 0.2664 0.6323; 0.5686 0.7664 0.6323; 0.1253 0.7124 0.5724; 0.3733 0.2124 0.5724; 0.9936 0.9765 0.5498; 0.5049 0.4764 0.5498; 0.4938 0.9744 0.5479; 0.0047 0.4744 0.5479; 0.8705 0.2131 0.5268; 0.6281 0.7131 0.5268; 0.1280 0.7866 0.4732; 0.3705 0.2866 0.4732; 0.5047 0.0252 0.4521; 0.9939 0.5252 0.4521; 0.0049 0.0232 0.4502; 0.4936 0.5232 0.4502; 0.6252 0.7873 0.4276; 0.8732 0.2873 0.4276; 0.4298 0.2333 0.3677; 0.0685 0.7333 0.3677; 0.0255 0.9819 0.3609; 0.4729 0.4818 0.3609; 0.9758 0.4796 0.3455; 0.5226 0.9796 0.3454; 0.5658 0.7151 0.3306; 0.9325 0.2152 0.3306; 0.0202 0.7127 0.2666; 0.4782 0.2127 0.2665; 0.0112 0.9874 0.2638; 0.4870 0.4874 0.2638", "Hf": "0.7595 0.8989 0.6953; 0.7391 0.3989 0.6953; 0.3533 0.6494 0.6914; 0.1453 0.1494 0.6914; 0.2438 0.8870 0.6077; 0.2547 0.3870 0.6076; 0.7687 0.6174 0.5905; 0.7299 0.1174 0.5905; 0.2576 0.6137 0.5071; 0.2410 0.1137 0.5071; 0.7576 0.8860 0.4929; 0.7410 0.3860 0.4929; 0.2686 0.8822 0.4095; 0.2298 0.3822 0.4095; 0.7438 0.6126 0.3924; 0.7546 0.1126 0.3924; 0.8532 0.8502 0.3086; 0.6452 0.3502 0.3086; 0.2390 0.1007 0.3047; 0.2593 0.6007 0.3047"}}, "notes_on_the_results": {"doubts": ["Any faces with which it leaves its phase are passed over, so its faces needn't be those that it has at other thicknesses.", "No barrier towards the lower film was calculated, so this one may only rest on a shoulder on the way there."]}, "run_times": ["a crystal's r²SCAN+rVV10 relaxation in VASP, with steps from PET-MAD, 3 runs (12 to 24 atoms): 415 to 482 s each on 16 vCPUs (AMD EPYC).", "a search of the faces with the learned potential PET-MAD, 6 runs (60 atoms): 161 to 911 s each on 16 vCPUs (AMD EPYC).", "a film's r²SCAN+rVV10 relaxation in VASP, with steps from PET-MAD, 4 runs (60 atoms): 515 to 622 s each on 16 vCPUs (AMD EPYC, Intel Xeon).", "relaxations with the learned potential PET-MAD, 3 runs (60 atoms): 67 to 120 s each on 8 vCPUs (AMD EPYC, Intel Xeon).", "a film's single points in VASP, in r²SCAN+rVV10, r²SCAN, PBEsol and the LDA, with Bader's charges by critic2 (60 atoms): 1,034 s on 16 vCPUs (AMD EPYC).", "a film's r²SCAN+rVV10 single point in VASP, as a triplet (60 atoms): 2,787 s on 16 vCPUs (AMD EPYC).", "a film's one-shot HSE06 single point in VASP, after one in r²SCAN+rVV10 (60 atoms): 1,113 s on 16 vCPUs (Intel Xeon).", "a crystal's single points in VASP, in r²SCAN+rVV10, r²SCAN, PBEsol and the LDA, with Bader's charges by critic2 (24 atoms): 332 s on 8 vCPUs (AMD EPYC).", "a crystal's one-shot HSE06 single point in VASP, after one in r²SCAN+rVV10, 2 runs (24 atoms): 238 to 367 s each on 16 vCPUs (AMD EPYC).", "a crystal's single points in VASP, in r²SCAN+rVV10, r²SCAN, PBEsol and the LDA, with Bader's charges by critic2, 2 runs (12 to 24 atoms): 176 to 325 s each on 16 vCPUs (AMD EPYC).", "a crystal's one-shot HSE06 single point in VASP, after one in r²SCAN+rVV10 (12 atoms): 135 s on 8 vCPUs (AMD EPYC).", "a crystal's r²SCAN+rVV10 relaxation in VASP, with steps from PET-MAD, 6 runs (12 atoms): 264 to 519 s each on 8 vCPUs (AMD EPYC)."]}